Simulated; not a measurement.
{"formula": "RuO2", "space_group": "Pa-3", "property": "the elastic constants, and the bulk, shear and Young's moduli", "method": {"name": "small strains, starting from the crystal as relaxed in r²SCAN", "program": "VASP 6.6.1", "run_in": "r²SCAN", "as_run": ["VASP strained the relaxed crystal, in r²SCAN."], "in_general": "The cell is strained slightly along each independent direction, its atoms are relaxed, and the elastic constants are read from the stresses, in the ground state's own method and magnetic order. The moduli are Hill's means for a dense polycrystal at 0 K. They say how a perfect crystal gives at first, and nothing of when it yields or breaks. Our DFT code, VASP or ABINIT gives the forces and stresses, and our own scripts fit the constants to them. Outside our DFT code they also relax the atoms, and they correct VASP's stress for its cutoff.", "caveats": ["The ground state's runs didn't search the filling of the open d or f shell, so a state of lower energy, perhaps with a gap, may have been missed."]}, "notes": ["VASP strained the relaxed crystal, in r²SCAN."], "values": {"bulk_modulus_in_GPa": 267, "shear_modulus_in_GPa": 159, "Young's_modulus_in_GPa": 397}, "structure": {"cell": {"a": 4.85}, "sites": [["Ru", "4a", 0, 0, 0], ["O", "8c", 0.3504, 0.3504, 0.3504]], "relaxed_in": "r²SCAN", "starting_structure": "a calculated one from the Materials Project"}, "notes_on_the_results": {"notes": ["Elastic constants in GPa (atoms relaxed under strains of about 2%, averaged over magnetic domains): C₁₁ = 450, C₁₂ = 175, C₄₄ = 174.", "A polycrystal, by Hill's mean: bulk modulus 267 GPa, shear modulus 159 GPa, Young's modulus 397 GPa, Poisson's ratio 0.25."]}, "run_times": {"this_calculation": ["The learned potential PET-OMat, finite-difference Hessian to precondition DFT's relaxation, 9 runs (12 atoms): 9 to 13 s each on 4 vCPUs (Intel Xeon), summing to 1.8 min.", "VASP, r²SCAN relaxation in a fixed cell for the elastic constants, 9 runs (12 atoms, 12×12×12 k-mesh, spin-polarised): from 34 min (2 steps) to 2.6 h (4 steps) on 32 vCPUs, summing to 12 h.", "Together these used 393 vCPU-hours."]}}